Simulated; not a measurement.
{"formula": "FrGa3I8", "space_group": "C2/m", "property": "electric field gradients and quadrupole couplings", "method": {"name": "r²SCAN+rVV10", "program": "dft", "known_error": "In our tests on 74 crystals, 83 quadrupole couplings of various elements lay typically 10% from the measured ones, and within 25% four times in five, though small ones can be far off."}, "notes": ["The gradients are for atoms at rest. Vzz is the tensor's principal value of largest size. A coupling is the size of eQVzz/h, for the isotope's tabulated quadrupole moment Q (Stone, IAEA, INDC(NDS)-0833, 2021). A site's number counts its element's sites in the structure's order.", "Spin–orbit coupling is left out, which can move the gradients at and beside I. In our tests it moved some heavy elements' by next to nothing, and Bi's in Bi₂Se₃ by over half.", "We haven't compared a gradient at Fr with measurement, so the known error doesn't cover it.", "The remaining notes are on the crystal's structure and ground state.", "Nearly all the compounds of Fr from which the hull is built are copies of like elements' compounds, so a missing competing phase is likelier than usual.", "The gap of a halide in r²SCAN+rVV10 is typically 25 to 35% too narrow, by our tests."], "caution": "Some of these results are doubtful; see the notes after them.", "structure": {"cell": {"a": 11.866, "b": 8.409, "c": 11.179, "beta": 100.93}, "sites": [["Fr", "2a", 0, 0, 0], ["Ga", "2c", 0, 0, 0.5], ["Ga", "4i", 0.416, 0, 0.7197], ["I", "4i", 0.2722, 0, 0.5198], ["I", "4i", 0.328, 0, 0.9121], ["I", "8j", 0.0498, 0.2572, 0.7255]], "relaxed_in": "r²SCAN+rVV10", "starting_structure": "a guess, made by putting other elements into another crystal's structure, with its cell estimated from like compounds, by learned potentials and a fit to DFT's volumes"}, "values": {"sites": {"Fr": {"Vzz_1e21_V_per_m2": 15.6, "asymmetry": 0.83}, "Ga1": {"Vzz_1e21_V_per_m2": -1.39, "asymmetry": 0.19, "isotope": "69Ga", "quadrupole_coupling_size_MHz": 5.75, "highest_NQR_line_MHz": 2.89}, "Ga2": {"Vzz_1e21_V_per_m2": -1.34, "asymmetry": 0.68, "isotope": "69Ga", "quadrupole_coupling_size_MHz": 5.54, "highest_NQR_line_MHz": 2.97}, "I1": {"Vzz_1e21_V_per_m2": 62.5, "asymmetry": 0.28, "Vzz_axis": "towards a neighbouring Ga", "isotope": "127I", "quadrupole_coupling_size_MHz": 1039, "highest_NQR_line_MHz": 307}, "I2": {"Vzz_1e21_V_per_m2": 60.7, "asymmetry": 0.08, "Vzz_axis": "towards a neighbouring Ga", "isotope": "127I", "quadrupole_coupling_size_MHz": 1010, "highest_NQR_line_MHz": 303}, "I3": {"Vzz_1e21_V_per_m2": 54.1, "asymmetry": 0.2, "Vzz_axis": "towards a neighbouring Ga", "isotope": "127I", "quadrupole_coupling_size_MHz": 899, "highest_NQR_line_MHz": 268}}}, "ground_state": {"method": "r²SCAN+rVV10", "program": "dft", "energy_above_hull_meV_per_atom": 52, "magnetic_order": "none"}, "notes_on_the_results": {"notes": ["By Löwdin's projections, I1's p orbital along the axis of Vzz holds 1.43 electrons, and the two across it 1.87 each on average; I2's p orbital along the axis of Vzz holds 1.48 electrons, and the two across it 1.91 each on average; I3's p orbital along the axis of Vzz holds 1.47 electrons, and the two across it 1.87 each on average. These counts move charge from anions to cations, so they compare only between sites with like neighbours, and to about 0.03 electron. In our tests such counts followed large changes of a gradient, but not always those of about 10%.", "Where the asymmetry is near 1, Vzz's sign and axis say little."]}, "run_times": {"this_property": ["r²SCAN+rVV10 single point with electric field gradients (12 atoms, 75 k-points): 32 s on 16 vCPUs (Intel Xeon).", "r²SCAN+rVV10 single point (12 atoms, 75 k-points): 45 s on 16 vCPUs (Intel Xeon).", "Together these used 21 vCPU-minutes."]}}